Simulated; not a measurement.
{"formula": "LaPO4", "space_group": "P2_1/c", "property": "the electronic and static permittivities, Born charges and optical vibrations at Γ", "method": {"name": "the dielectric response, starting from the crystal as relaxed in revPBE", "program": "our DFT code", "run_in": "revPBE", "as_run": ["Our DFT code calculated the response to a field and the vibrations at Γ by perturbation theory in revPBE, for the relaxed crystal."], "by_quantity": ["birefringence: revPBE, of the electrons alone, at long wavelengths; in size", "refractive index: revPBE, of the electrons alone, at long wavelengths"], "in_general": "Perturbation theory gives the electronic permittivity and, except in most magnets, the Born charges. Where it can't take the ground state's functional, another stands in. Harmonic vibrations give the ions' part. Against measurements, r²SCAN's electronic permittivity was typically 5% off (HSE06's 2%), at worst 31% high or 66% low, and the top frequency 3%. Across 120 crystals, r²SCAN's static permittivity was typically 4% off below 20, and 21% above. Our DFT code gives the electrons' response and force constants. A repeat uses VASP. Our own scripts take slopes where runs give only forces or Berry phases, impose symmetry and sum rules, find the modes, and apply Gonze and Lee's formulas."}, "notes": ["Our DFT code calculated the response to a field and the vibrations at Γ by perturbation theory in revPBE, for the relaxed crystal."], "structure": {"cell": {"a": 6.574, "b": 7.227, "c": 8.399, "beta": 125.46}, "sites": [["La", "4e", 0.1912, 0.1586, 0.2887], ["P", "4e", 0.3049, 0.6604, 0.196], ["O", "4e", 0.1165, 0.6733, 0.6197], ["O", "4e", 0.1893, 0.5062, 0.2503], ["O", "4e", 0.335, 0.6008, 0.0319], ["O", "4e", 0.4244, 0.2111, 0.1305]], "relaxed_in": "revPBE", "starting_structure": "a measured one from the Crystallography Open Database"}, "values": {"electronic_permittivity": 3.5, "static_permittivity": 14.8, "refractive_index": 1.872, "birefringence": 0.08, "lowest_optical_vibration_at_Γ_in_cm⁻¹": 76, "highest_vibration_at_Γ_without_the_longitudinal_shift_in_cm⁻¹": 1024, "highest_vibration_at_Γ_with_the_longitudinal_shift_in_cm⁻¹": 1099}, "notes_on_the_results": {"notes": ["Electronic permittivity ε∞, with the ions held: 3.41 along b, and from 3.40 to 3.70 in the plane of a and c, with a mean of 3.50. Well below the gap and above the vibrations, the mean gives a refractive index of 1.872, and the birefringence is 0.080.", "Born charges in e, as means over directions: La +4.29, P +3.55 (principal values +3.15, +3.31 and +4.19), O1 −1.96 (principal values −2.62, −1.71 and −1.56), O2 −1.97 (principal values −2.94, −1.98 and −1.00), O3 −1.97 (principal values −2.86, −1.90 and −1.17), O4 −1.94 (principal values −2.83, −2.00 and −0.98).", "Static permittivity, with the ions free and the cell held: 14.2 along b, and from 14.4 to 16.0 in the plane of a and c, with a mean of 14.8. Of the 11.3 that the ions add to the mean, 2.20 comes from the vibration at 136 cm⁻¹ (kinetic energy 54% O, 32% La and 14% P), 1.31 from that at 178 cm⁻¹ (61% O and 34% La) and 1.20 from that at 183 cm⁻¹ (62% O, 22% P and 16% La). The lowest vibration that adds 0.1 or more is at 83 cm⁻¹ (84% La and 12% O), and adds 0.18. The polar vibrations' mean frequency, weighted by what each adds and taken over inverse squares, is 150 cm⁻¹.", "Optical vibrations at Γ, without the longitudinal shift, run from 76 to 1024 cm⁻¹, and number 69. The lowest one's kinetic energy is 87% La, and the highest one's 57% O and 43% P. With the field that a long polar wave brings, the highest frequency in any direction is 1099 cm⁻¹."]}, "run_times": {"this_calculation": ["Our DFT code, revPBE DFPT Γ-point phonons, permittivity and Born charges with their ground state (24 atoms, 36 k-points): 9.2 min on 16 vCPUs (Intel Xeon)."]}}